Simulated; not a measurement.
{"material": "A free film of monoclinic (P2₁/c) ZrO2 with (-111) faces, 6 layers of cations thick, at its crystal's own lattice, bare, doped with 1 × (2 Sm for Zr and 1 O vacancy) in the cell", "series": ["A free film of monoclinic (P2₁/c) ZrO2 with (-111) faces, 6 layers of cations thick, at its crystal's own lattice, bare, doped with 1 × (a dopant's neutral group) in the cell. What changes is the dopant.", "A free film of a compound in the phase monoclinic (P2₁/c) with (-111) faces, 6 layers of cations thick, at its crystal's own lattice, bare, doped with 1 × (2 Sm for the host's cation and 1 O vacancy) in the cell. What changes is the compound.", "A free film of ZrO2, 6 layers of cations thick, with 4 in each, at its crystal's own lattice, doped with 1 × (2 Sm for Zr and 1 O vacancy) in the cell. What changes is the phase and its face."], "method": "Plane-wave PAW DFT in VASP 6.6.1, with static nuclei and a 600 eV cutoff, on a neutral periodic film of Zr22Sm2O47 with 14 Å of vacuum and a dipole correction. It was cut from the crystal's r²SCAN+rVV10 structure (indexed on a cell of 5.130, 5.234 and 5.291 Å at 90.0°, 99.1° and 90.0°), with a face of 6.760 × 7.328 Å at 63.6°. The 4f shell of Sm is held in the core. Energies are on a 1×2 k-mesh that is shifted off Γ. Levels are on a 2×2 one with Γ, which can miss a band's edge, and so are HSE06's energies, as differences from r²SCAN+rVV10's. One-shot HSE06 is HSE06's energy and levels on r²SCAN+rVV10's orbitals, without self-consistency. There is no vibrational energy, substrate or electrode. The cell has 24 cation sites, 4 in each layer, so the dopants aren't dilute. At each depth the learned potential PET-MAD, with an electrostatic term of ours, searched their sites and surroundings, from the undoped film's r²SCAN+rVV10 structure. The dopants stay in the named layers of cations, or for an anion beside them, and anything that only balances their charge may lie about a layer further. The middle is only 2 layers under a face's, so it isn't the bulk. It is both central layers, which dopants may share, so the sign of the vacuum's step there can depend on which the search took. r²SCAN+rVV10 relaxed the lowest few, with every atom free and steps from PET-MAD, and the other functionals' values are single points on the lowest that keeps the phase, or failing that the lowest. For the solution energy the undoped film takes up 2 cations of bixbyite Sm2O3 and gives off 2 cations of monoclinic ZrO2. By our own mark, a doped film keeps its phase if the bonds of the half of its cations that lie furthest from the dopants are, as vectors, within 0.16 Å of the undoped film's on average.", "known_errors": ["r²SCAN+rVV10's segregation energies, against 4 estimated from annealed surfaces (Y in ZrO2 and Al2O3, Ca in MgO and Mg in Al2O3): 143% off on average (our mark is 50%), and 3 are too large in size; 4 of 4 have the right sign. This missed our marks. Their trends across dopants, and the solution energies, are unchecked.", "The crystals' ionisation energies in HSE06, one-shot or self-consistent, against 9 from photoemission on oxides and GaN: 7% off on average (our mark is 10%), and 3 are too large in size; the changes between them are 71% off (mark 50%), and 24 of 27 go the right way. This missed our marks.", "A search with twice the effort, from another seed, found a lower form, by over 0.05 eV a cell, in 3 of 35 of the dopants' depths that keep their phase. The largest gain was 1.05 eV a cell, or 70% of their mean solution energy.", "In PBEsol, Quantum ESPRESSO's energies for each area differ from VASP's by 1.1% on average, in 82 of our bare films.", "On average over the 319 of our bare ZrO2 films that had both, one-shot HSE06 differs from self-consistent HSE06 by 0.2% in the energy for each area, +0.05 eV (+0.6%) in the ionisation energy and +0.12 eV (+2.4%) in the gap.", "A dopant's own empty level may be further off. One-shot gaps are wider than self-consistent ones by 10% in TiO2, 32% in CeO2, and within 5% of them in our other compounds that had both.", "A doped film often has several nearly tied forms, and which is lowest can change the vacuum's step by 1 eV, or as much as its whole size."], "doubts": ["Some of these results are doubtful; see the notes after them."], "thickness_at_the_crystal's_density_nm": 1.9, "segregation_energy_eV_per_Sm": {"about": "The film's energy with the dopants there, over that with them in its middle.", "in the top layer": {"r²SCAN+rVV10": -1.139, "r²SCAN": -1.134, "PBEsol": -1.09, "LDA": -1.114, "one-shot HSE06": -1.143, "methods_agree_on_the_sign": "yes"}, "in the second layer": {"r²SCAN+rVV10": -0.529, "r²SCAN": -0.491, "PBEsol": -0.506, "LDA": -0.598, "one-shot HSE06": -0.506, "methods_agree_on_the_sign": "yes"}}, "about_the_edges": "Against the vacuum beside each face. The film's own edges are its last filled and first empty levels, wherever in the film they lie.", "the_undoped_film's_own_edges_eV": {"r²SCAN+rVV10": {"top": {"ionisation_energy": 6.85, "electron_affinity": 2.96}, "bottom": {"ionisation_energy": 6.85, "electron_affinity": 2.95}, "gap": 3.89}, "one-shot HSE06": {"top": {"ionisation_energy": 7.6, "electron_affinity": 2.52}, "bottom": {"ionisation_energy": 7.59, "electron_affinity": 2.52}, "gap": 5.08}}, "about_the_sites": "Coordinations are Hoppe's effective ones, with their weighted bond lengths, and charges are Bader's. A vacancy's place is the undoped film's O site that is left over when the others are paired with the doped film's anions. Those often move so that two or more sites share the vacancy, and another of them, a few Å away, could then as well have been given.", "with_the_dopants": {"in the top layer": {"search": "PET-MAD relaxed 801 starts, of which 0 left the phase, and r²SCAN+rVV10 relaxed 2. Of PET-MAD's starts, 6 came from the forms that like dopants or hosts take. The others ended +0.37 eV from this one.", "r²SCAN+rVV10_change_in_the_bonds_far_from_them_A": 0.01, "that_change_in_each_layer_from_the_top_A": [0.48, 0.08, 0.02, 0.01, 0.0, 0.01], "solution_energy_eV_per_Sm": {"r²SCAN+rVV10": -0.425, "r²SCAN": -0.384, "PBEsol": -0.412, "LDA": -0.506, "one-shot HSE06": -0.423, "methods_agree_on_the_sign": "yes"}, "change_from_the_undoped_film_in_the_top's_vacuum_over_the_bottom's_eV": {"r²SCAN+rVV10": -1.17, "r²SCAN": -1.18, "PBEsol": -1.14, "LDA": -1.13}, "the_film's_own_edges_eV": {"r²SCAN+rVV10": {"top": {"ionisation_energy": 5.68, "electron_affinity": 1.79}, "bottom": {"ionisation_energy": 6.85, "electron_affinity": 2.96}, "gap": 3.89}, "one-shot HSE06": {"top": {"ionisation_energy": 6.43, "electron_affinity": 1.4}, "bottom": {"ionisation_energy": 7.6, "electron_affinity": 2.58}, "gap": 5.02}}, "r²SCAN+rVV10_sites": [{"what": "Sm", "depth_under_the_top_layer_A": -0.27, "coordination": 5.9, "bond_A": 2.336, "bader_charge_e": 2.14}, {"what": "Sm", "depth_under_the_top_layer_A": -0.44, "distances_to_those_before_A": [3.56], "coordination": 5.0, "bond_A": 2.273, "bader_charge_e": 2.12}, {"what": "O vacancy", "depth_under_the_top_layer_A": -1.18, "distances_to_those_before_A": [3.75, 2.09]}]}, "in the second layer": {"search": "PET-MAD relaxed 806 starts, of which 3 left the phase, and r²SCAN+rVV10 relaxed 5. Of PET-MAD's starts, 10 came from the forms that like dopants or hosts take. The others ended +0.18, +0.39, +0.46 and +0.62 eV from this one.", "r²SCAN+rVV10_change_in_the_bonds_far_from_them_A": 0.08, "that_change_in_each_layer_from_the_top_A": [0.8, 0.54, 0.24, 0.12, 0.07, 0.06], "solution_energy_eV_per_Sm": {"r²SCAN+rVV10": 0.185, "r²SCAN": 0.258, "PBEsol": 0.172, "LDA": 0.011, "one-shot HSE06": 0.213, "methods_agree_on_the_sign": "too close to tell"}, "change_from_the_undoped_film_in_the_top's_vacuum_over_the_bottom's_eV": {"r²SCAN+rVV10": -0.26, "r²SCAN": -0.26, "PBEsol": -0.26, "LDA": -0.26}, "the_film's_own_edges_eV": {"r²SCAN+rVV10": {"top": {"ionisation_energy": 6.58, "electron_affinity": 2.56}, "bottom": {"ionisation_energy": 6.84, "electron_affinity": 2.81}, "gap": 4.03}, "one-shot HSE06": {"top": {"ionisation_energy": 7.33, "electron_affinity": 2.1}, "bottom": {"ionisation_energy": 7.59, "electron_affinity": 2.36}, "gap": 5.23}}, "r²SCAN+rVV10_sites": [{"what": "Sm", "depth_under_the_top_layer_A": 2.95, "coordination": 7.3, "bond_A": 2.352, "bader_charge_e": 2.14}, {"what": "Sm", "depth_under_the_top_layer_A": 3.06, "distances_to_those_before_A": [3.68], "coordination": 7.2, "bond_A": 2.343, "bader_charge_e": 2.14}, {"what": "O vacancy", "depth_under_the_top_layer_A": -0.44, "distances_to_those_before_A": [4.98, 4.62]}]}, "in the middle": {"search": "PET-MAD relaxed 966 starts, of which 19 left the phase, and r²SCAN+rVV10 relaxed 3. Of PET-MAD's starts, 9 came from the forms that like dopants or hosts take. The others ended +0.06 and +0.25 eV from this one.", "r²SCAN+rVV10_change_in_the_bonds_far_from_them_A": 0.07, "that_change_in_each_layer_from_the_top_A": [0.01, 0.02, 0.08, 0.53, 0.26, 0.18], "solution_energy_eV_per_Sm": {"r²SCAN+rVV10": 0.715, "r²SCAN": 0.75, "PBEsol": 0.678, "LDA": 0.609, "one-shot HSE06": 0.719, "methods_agree_on_the_sign": "yes"}, "change_from_the_undoped_film_in_the_top's_vacuum_over_the_bottom's_eV": {"r²SCAN+rVV10": 0.51, "r²SCAN": 0.51, "PBEsol": 0.46, "LDA": 0.47}, "the_film's_own_edges_eV": {"r²SCAN+rVV10": {"top": {"ionisation_energy": 6.86, "electron_affinity": 3.32}, "bottom": {"ionisation_energy": 6.34, "electron_affinity": 2.8}, "gap": 3.54}, "one-shot HSE06": {"top": {"ionisation_energy": 7.61, "electron_affinity": 2.94}, "bottom": {"ionisation_energy": 7.09, "electron_affinity": 2.42}, "gap": 4.68}}, "r²SCAN+rVV10_sites": [{"what": "Sm", "depth_under_the_top_layer_A": 9.48, "coordination": 6.4, "bond_A": 2.316, "bader_charge_e": 2.14}, {"what": "Sm", "depth_under_the_top_layer_A": 9.35, "distances_to_those_before_A": [3.65], "coordination": 6.9, "bond_A": 2.344, "bader_charge_e": 2.14}, {"what": "O vacancy", "depth_under_the_top_layer_A": 9.75, "distances_to_those_before_A": [1.85, 3.67]}]}}, "r²SCAN+rVV10_structure_with_the_dopants_in_the_top_layer": {"cell_A": [[6.76, 0.0, 0.0], [3.255, 6.566, 0.0], [0.0, 0.0, 32.1]], "fractional_positions": {"O": "0.3346 0.4950 0.7818; 0.8221 0.9747 0.7791; 0.0970 0.1739 0.7720; 0.8094 0.5687 0.7625; 0.4770 0.1725 0.7273; 0.0433 0.7020 0.7189; 0.4365 0.8005 0.7146; 0.7881 0.2397 0.6916; 0.1376 0.3609 0.6793; 0.7073 0.8827 0.6697; 0.3862 0.5278 0.6566; 0.1132 0.9038 0.6463; 0.7911 0.5520 0.6302; 0.3490 0.0767 0.6253; 0.7112 0.1945 0.6128; 0.0921 0.6017 0.5903; 0.4477 0.7262 0.5797; 0.0074 0.2487 0.5735; 0.6906 0.8964 0.5596; 0.4136 0.2716 0.5460; 0.0958 0.9190 0.5318; 0.6556 0.4420 0.5254; 0.0112 0.5666 0.5135; 0.3967 0.9681 0.4931; 0.7530 0.0924 0.4809; 0.3130 0.6154 0.4745; 0.9948 0.2633 0.4605; 0.7177 0.6374 0.4468; 0.4008 0.2856 0.4332; 0.9599 0.8083 0.4269; 0.3166 0.9337 0.4151; 0.6985 0.3369 0.3937; 0.0602 0.4570 0.3823; 0.6163 0.9838 0.3761; 0.3024 0.6283 0.3626; 0.0230 0.0061 0.3486; 0.7098 0.6535 0.3345; 0.2646 0.1772 0.3276; 0.6226 0.2898 0.3155; 0.0149 0.6996 0.2960; 0.3650 0.8313 0.2850; 0.9197 0.3553 0.2788; 0.5969 0.9996 0.2548; 0.3283 0.3615 0.2458; 0.0293 0.0291 0.2349; 0.5631 0.5407 0.2318; 0.9411 0.6732 0.2182", "Sm": "0.1901 0.8361 0.7656; 0.7032 0.3077 0.7603", "Zr": "0.1562 0.3909 0.7467; 0.7093 0.8471 0.7353; 0.5064 0.2202 0.6624; 0.0332 0.6638 0.6520; 0.4652 0.7685 0.6498; 0.9856 0.2155 0.6415; 0.8083 0.5853 0.5631; 0.3339 0.0335 0.5555; 0.7697 0.1341 0.5501; 0.2957 0.5827 0.5414; 0.1146 0.9526 0.4644; 0.6395 0.3990 0.4564; 0.0737 0.5016 0.4514; 0.5980 0.9482 0.4433; 0.4185 0.3188 0.3664; 0.9438 0.7680 0.3580; 0.3836 0.8630 0.3520; 0.9017 0.3193 0.3447; 0.2426 0.1347 0.2628; 0.7326 0.6846 0.2627; 0.6834 0.2425 0.2541; 0.1968 0.6859 0.2458"}}, "notes_on_the_results": {"doubts": ["With the dopants in the second layer, the O vacancy has ended at or partly at the top face, so the values there include its own segregation."]}, "run_times": ["a crystal's r²SCAN+rVV10 relaxation in VASP, with steps from PET-MAD (12 atoms): 274 s on 16 vCPUs (AMD EPYC).", "a search of the faces with the learned potential PET-MAD, 2 runs (72 atoms): 107 to 313 s each on 16 vCPUs (Intel Xeon).", "a film's r²SCAN+rVV10 relaxation in VASP, with steps from PET-MAD, 13 runs (71 to 72 atoms): 774 to 2,315 s each on 16 vCPUs (AMD EPYC, Intel Xeon).", "a search of the dopants' sites with the learned potential PET-MAD, 12 runs (71 atoms): 272 to 888 s each on 32 vCPUs (AMD EPYC, Intel Xeon).", "a search of the dopants' sites with the learned potential PET-MAD, 5 runs (71 atoms): 27 to 104 s each on 8 vCPUs (AMD EPYC, Intel Xeon).", "a film's single points in VASP, in r²SCAN+rVV10, r²SCAN, PBEsol and the LDA, with Bader's charges by critic2, 4 runs (71 to 72 atoms): 1,338 to 2,118 s each on 16 vCPUs (AMD EPYC, Intel Xeon).", "a film's one-shot HSE06 single point in VASP, after one in r²SCAN+rVV10, 4 runs (71 to 72 atoms): 1,086 to 1,499 s each on 32 vCPUs (AMD EPYC, Intel Xeon).", "a crystal's single points in VASP, in r²SCAN+rVV10, r²SCAN, PBEsol and the LDA, with Bader's charges by critic2 (12 atoms): 253 s on 8 vCPUs (AMD EPYC).", "a crystal's one-shot HSE06 single point in VASP, after one in r²SCAN+rVV10, 2 runs (12 atoms): 197 to 276 s each on 8 vCPUs (AMD EPYC).", "a crystal's r²SCAN+rVV10 relaxation in VASP, with steps from PET-MAD (40 atoms): 1,708 s on 32 vCPUs (AMD EPYC).", "a crystal's single points in VASP, in r²SCAN+rVV10, r²SCAN, PBEsol and the LDA, with Bader's charges by critic2 (40 atoms): 703 s on 32 vCPUs (Intel Xeon).", "a crystal's one-shot HSE06 single point in VASP, after one in r²SCAN+rVV10 (40 atoms): 706 s on 16 vCPUs (Intel Xeon).", "a crystal's single points in VASP, in r²SCAN+rVV10, r²SCAN, PBEsol and the LDA, with Bader's charges by critic2 (12 atoms): 179 s on 16 vCPUs (AMD EPYC)."]}